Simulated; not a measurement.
{"formula": "Mg3Te2Se", "space_group": "Cc", "property": "point defect", "of": {"defect": "F on Se's site"}, "method": {"name": "HSE06 supercell at one k-point, with the atoms held where r²SCAN+rVV10 left them after a search in PBEsol, and corrected for its size", "program": "VASP 6.6.1, with our DFT code for the band gap and the permittivities, and pydefect 0.10.1 for the correction"}, "notes": ["Charges from +1 to −1 were calculated, in a supercell of 48 atoms whose images lie 11.7 Å apart. There, at one mean-value k-point, away from Γ, VASP relaxed twelve defect structures with PBEsol, and then, with r²SCAN+rVV10, the best at each charge that the defect held. A relaxation stops, often at its first step in the second functional, once it is predicted to gain under 4 meV more in the first or 8 meV in the second, and that gain is counted. One that runs out of steps may have up to 50 meV left. The size correction (after Kumagai and Oba) uses a static permittivity of 7.1.", "Only the nearest neighbours are listed, so longer bonds may be left out.", "The remaining notes are on the crystal's structure and ground state.", "The gap in r²SCAN+rVV10 is typically 20 to 30% too narrow, by our tests.", "With spin–orbit coupling a gap in r²SCAN+rVV10 is usually too narrow, so it needn't be nearer the real one than the gap without."], "caution": "Some of these results are doubtful; see the notes after them.", "values": {"host_band_gap_eV": 3.2, "stable_charges": [1, 0, -1], "transition_levels": [{"charges": "+1/0", "above_valence_band_eV": 2.48, "below_conduction_band_eV": 0.73}, {"charges": "0/-1", "above_valence_band_eV": 2.49, "below_conduction_band_eV": 0.72}]}, "structure": {"cell": {"a": 7.672, "b": 13.301, "c": 7.658, "beta": 109.33}, "sites": [["Mg", "4a", 0, 0.0735, 0], ["Mg", "4a", 0.0055, 0.239, 0.5225], ["Mg", "4a", 0.0302, 0.416, 0.023], ["Te", "4a", 0.3851, 0.0843, 0.1393], ["Te", "4a", 0.3874, 0.254, 0.6392], ["Se", "4a", 0.3868, 0.4202, 0.1406]], "relaxed_in": "r²SCAN+rVV10", "starting_structure": "a calculated one from the Alexandria database"}, "ground_state": {"method": "r²SCAN+rVV10", "program": "our DFT code", "energy_above_hull_meV_per_atom": 18, "magnetic_order": "none"}, "notes_on_the_results": {"notes": ["VASP then ran HSE06 on three of the defect's structures and on the perfect cell, with the atoms held. Those are the states that were stable in r²SCAN or might become so, and the hybrid hasn't tested any other charge. The valence-band top is the perfect cell's highest level, moved by r²SCAN's step from its k-point to the true top, and the gap of 3.2 eV is HSE06's by our DFT code. These values leave out spin–orbit coupling, which narrows the ground state's gap by 0.19 eV.", "As the Fermi level rises through the gap, the defect's charge goes from +1 to 0, then −1. (+1/0) lies 2.48 eV above the valence-band top and 0.73 eV below the conduction-band bottom. (0/−1) lies 2.49 eV above the valence-band top and 0.72 eV below the conduction-band bottom.", "Counting from the valence-band top, the study from r²SCAN+rVV10's energies, in the same gap, has (+1/0) at 2.32 eV; (0/−1) at 2.54 eV.", "At a charge of +1, it has 2 Mg at 1.93 Å, where Se had 4 Mg at 2.59 Å (of which 2 Mg are now 3.76 to 4.10 Å away), and lies 0.9 Å off the site, and 2 Mg atoms have moved 0.7 to 0.8 Å away from the defect's site. At a charge of 0, with one unpaired electron and 57% of the atoms' spin on two Mg and two Te, it has 2 Mg at 1.93 Å, where Se had 4 Mg at 2.59 Å (of which 2 Mg are now 3.12 to 3.44 Å away), and lies 1.1 Å off the site. At a charge of −1, it has 2 Mg at 1.89 Å, where Se had 4 Mg at 2.59 Å (of which 2 Mg are now 3.27 to 3.46 Å away), and lies 1.5 Å off the site.", "The charge 0 is stable by only 0.01 eV, which is within this method's error, so it may not be stable at all. HSE06 often makes so wide a gap too narrow, by a few tenths of an eV or, in the widest, by over 2 eV, so levels may lie further from one edge or both than is given, and one just inside the true gap may be missed."], "on_the_method": {"known_error": "Twenty donors' levels were 0.13 eV from measured ones on average, but the eight deeper than 0.1 eV were 0.3 off and the worst 1.2."}}, "run_times": {"this_property": ["Our DFT code, r²SCAN single point, 2 runs (12 atoms): 9 s (3×3×3 k-mesh) and 24 s (5×5×5 k-mesh) on 4 vCPUs (AMD EPYC).", "Our DFT code, r²SCAN single point with band energies (12 atoms, 3×3×3 k-mesh, bands at 72 k-points): 13 s on 16 vCPUs (AMD EPYC).", "Our DFT code, r²SCAN single point with band energies (12 atoms, 3×3×3 k-mesh, bands at 13 k-points): 17 s on 4 vCPUs (AMD EPYC).", "Our DFT code, HSE06 single point with band energies (12 atoms, 20 k-points, bands at 2 k-points): 1.7 min on 16 vCPUs (AMD EPYC).", "Our DFT code, r²SCAN single point with band energies (12 atoms, 4×4×4 k-mesh, bands at 4 k-points): 24 s on 4 vCPUs (AMD EPYC).", "Our DFT code, r²SCAN DFPT Γ-point phonons, permittivity and Born charges with their ground state (12 atoms, 3×3×3 k-mesh, further k-points of its own for the field's response): 80 s on 16 vCPUs (AMD EPYC).", "pydefect, finite-size charge corrections, 13 runs: 2 to 3 s each on 4 vCPUs (AMD EPYC), summing to 32 s.", "Its runs, timed or not, include those on the perfect crystal, and the semilocal search for the defect's structures."]}}